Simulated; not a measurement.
{"material": "amorphous Hf₀.₆Si₀.₄O₁.₂₂N₀.₅₂ on monolayer WSe₂", "family": "amorphous insulators on monolayer channels", "design": {"channel": "WSe2", "host": "Hf", "guest": "Si", "share": 0.4, "nitrogen": 0.3}, "what": "one periodic stack of amorphous Hf₀.₆Si₀.₄O₁.₂₂N₀.₅₂ and monolayer WSe₂, with two interfaces", "formula": "Hf29W12H8N26O61Se24Si19", "method": "A stack is periodic, with one perfect trigonal prismatic sheet of 12 formula units between the two faces of a film of the insulator. The film was melted and quenched alone by the learned potential PET-MAD, with every mass set to 25 u, and four hydrogens on each face, which extra anions balance (two H₂O in an oxide). Restraints kept it within 21 Å, the anions apart, and each hydrogen on an anion near its face. That potential, with D3's dispersion, laid the sheet on the film and set the stack's height. Then r²SCAN+rVV10 relaxed its atoms for up to about eight steps at Γ, and r²SCAN at one other k-point lined up the sheet and the film's middle by the potentials at their atoms. The insulator's edges are medians over 6 cells of the glass alone, which PET-MAD quenched and r²SCAN relaxed. They are from PBE0 with 1/ε∞ of exact exchange, in one snapshot of PET-MAD's zero-point and 300 K vibrations. The sheet is cut from the 2H crystal, as r²SCAN+rVV10 relaxes that. Its edges are the free sheet's in HSE06, each moved as spin–orbit coupling moves r²SCAN's. The code is our DFT code, but for the crystal, the spin–orbit shifts and the glass's ε∞, which are VASP's.", "check_against_measurements": {"summary": "This method failed its check, against 20 barriers for holes by photoemission on MoS₂ and WS₂ of one or more layers. A change of insulator was 1.31 eV off (root mean square), where 0.5 was allowed and predicting no change gives 1.28. The values were 1.0 eV off, and the worst, one each of TiO₂ and ZnO, 2.5 eV. Three changes of channel on silica were 0.95 eV off, against 0.57. Six conduction edges by internal photoemission were from 0.4 eV too low to 1.4 eV too high. These figures are from before hydrogen was tethered to the anions in the melt. The channel's gap, which the barrier for electrons subtracts, is unchecked, as are the density, the permittivity and the bonds.", "properties": {}}, "caveats": ["The barriers rest on the dipoles of the film's faces, which the potential and the assumed amount of hydrogen set, and the standard errors leave that out. The potential feels no long-range field, and nothing keeps a film unpolarised. So a stack's barriers are for the film's middle, between faces whose own can differ by 2 eV. An insulator that is grown on a sheet may meet it quite differently, and its screening of the sheet's gap isn't included.", "A stack has a gap if r²SCAN gives it over 0.3 eV at its one k-point. The others are averaged in, and the mean is unsound if they are the majority.", "By our own rule, a cell is partly crystallised if its cations' strongest Bragg peak is over half a perfect crystal's. Glassy ones have 0.15 to 0.4 of it, and some lie between.", "The hybrid's gaps of these glasses can miss those of real films by about 2 eV either way. Silica's is 9.9 eV against a measured 8.9 (Afanas'ev and Stesmans, 2000).", "The quick quench leaves defects in some films, such as molecules of water, or silicon with under four anions."], "this_stack": {"electron_barrier_ev": 1.664, "hole_barrier_ev": 1.722, "r2scan_gap_at_one_k_point_ev": 2.009}, "mean_of_all_stacks": {"electron_barrier_ev": 1.407, "hole_barrier_ev": 1.985, "percent_with_a_gap": 100.0}, "partly_crystallised": false, "strongest_bragg_peak_of_the_cations": 0.187, "closest_pair_across_without_hydrogen": {"atoms": "Se–O", "angstrom": 2.96}, "hydrogens_on_no_anion": 0, "quench_ps": 14.1, "structure_from_learned_potential": {"lattice_angstrom": [[11.424, 0.0, 0.0], [-5.712, 9.894, 0.0], [0.0, 0.0, 24.718]], "sites_fractional": [["W", 0.1951, 0.6868, 0.064], ["Se", 0.8611, 0.3522, 0.9969], ["Se", 0.8599, 0.3513, 0.1313], ["W", 0.3612, 0.0198, 0.0628], ["Se", 0.0281, 0.685, 0.9972], ["Se", 0.0287, 0.6858, 0.1316], ["W", 0.1939, 0.1842, 0.0641], ["Se", 0.8604, 0.8507, 0.9972], ["Se", 0.8621, 0.8525, 0.1323], ["W", 0.3618, 0.5175, 0.0651], ["Se", 0.0269, 0.1843, 0.9968], ["Se", 0.028, 0.1844, 0.1313], ["W", 0.5284, 0.8533, 0.0643], ["Se", 0.1949, 0.5179, 0.9981], ["Se", 0.1933, 0.5178, 0.1306], ["W", 0.5268, 0.351, 0.0648], ["Se", 0.1932, 0.0179, 0.9958], ["Se", 0.1953, 0.0185, 0.1311], ["W", 0.6954, 0.6853, 0.0654], ["Se", 0.3606, 0.3516, 0.9975], ["Se", 0.36, 0.3503, 0.1322], ["W", 0.8609, 0.018, 0.0645], ["Se", 0.5298, 0.6854, 0.9987], ["Se", 0.5275, 0.686, 0.132], ["W", 0.6939, 0.1849, 0.064], ["Se", 0.3617, 0.8514, 0.9961], ["Se", 0.3618, 0.8554, 0.1299], ["W", 0.8611, 0.5186, 0.0645], ["Se", 0.5288, 0.1868, 0.9961], ["Se", 0.5268, 0.1838, 0.1314], ["W", 0.0279, 0.8522, 0.0643], ["Se", 0.6939, 0.5184, 0.9983], ["Se", 0.6942, 0.5176, 0.1322], ["W", 0.026, 0.3499, 0.0641], ["Se", 0.6952, 0.0185, 0.9969], ["Se", 0.6944, 0.019, 0.1317], ["O", 0.1592, 0.1449, 0.3594], ["N", 0.6768, 0.9169, 0.6175], ["Si", 0.775, 0.3246, 0.3292], ["O", 0.7807, 0.7698, 0.5774], ["Hf", 0.454, 0.0771, 0.3167], ["O", 0.2112, 0.672, 0.7925], ["O", 0.1641, 0.3252, 0.8414], ["O", 0.1324, 0.8787, 0.5172], ["O", 0.4829, 0.1437, 0.3922], ["Hf", 0.689, 0.443, 0.8457], ["O", 0.9242, 0.0206, 0.3171], ["N", 0.4466, 0.224, 0.5914], ["O", 0.4385, 0.7719, 0.5241], ["Hf", 0.0195, 0.2331, 0.3172], ["Si", 0.4394, 0.0553, 0.7186], ["O", 0.7906, 0.5641, 0.5196], ["Hf", 0.8339, 0.5262, 0.4468], ["N", 0.4283, 0.9916, 0.652], ["O", 0.3617, 0.6232, 0.3252], ["Hf", 0.9516, 0.6366, 0.3302], ["Hf", 0.472, 0.846, 0.5963], ["Si", 0.9696, 0.0606, 0.4811], ["O", 0.7517, 0.7777, 0.8215], ["O", 0.8701, 0.4483, 0.2819], ["N", 0.9167, 0.5006, 0.7992], ["O", 0.0169, 0.5169, 0.6552], ["N", 0.2402, 0.7661, 0.5905], ["Si", 0.0401, 0.0193, 0.6923], ["Si", 0.308, 0.7202, 0.2972], ["Si", 0.6723, 0.8593, 0.6811], ["Hf", 0.7477, 0.9574, 0.812], ["N", 0.1744, 0.019, 0.6634], ["O", 0.3949, 0.6382, 0.6139], ["N", 0.6871, 0.542, 0.7749], ["Si", 0.1989, 0.0066, 0.4775], ["O", 0.3174, 0.1135, 0.2836], ["Hf", 0.2235, 0.9329, 0.8197], ["Si", 0.5028, 0.1146, 0.6025], ["N", 0.4638, 0.2105, 0.7146], ["O", 0.765, 0.326, 0.7148], ["O", 0.1934, 0.2685, 0.2729], ["O", 0.5434, 0.8071, 0.8082], ["O", 0.5037, 0.6622, 0.4554], ["Hf", 0.4293, 0.5738, 0.6866], ["N", 0.0359, 0.7604, 0.8353], ["N", 0.3802, 0.5723, 0.7666], ["Si", 0.5194, 0.5335, 0.4729], ["O", 0.9344, 0.9364, 0.4364], ["Hf", 0.2042, 0.8563, 0.6615], ["O", 0.5079, 0.0261, 0.5503], ["N", 0.8898, 0.035, 0.5381], ["O", 0.0944, 0.5509, 0.8799], ["N", 0.8726, 0.2652, 0.3565], ["O", 0.1657, 0.3933, 0.3678], ["O", 0.9766, 0.7086, 0.7113], ["Hf", 0.8458, 0.3377, 0.6396], ["O", 0.505, 0.7954, 0.6923], ["N", 0.3831, 0.3807, 0.4529], ["Si", 0.5607, 0.0827, 0.8299], ["O", 0.9517, 0.2518, 0.6597], ["O", 0.911, 0.9429, 0.6492], ["Hf", 0.0567, 0.5864, 0.7336], ["O", 0.7187, 0.1383, 0.4472], ["Hf", 0.3472, 0.2702, 0.5314], ["Si", 0.2309, 0.5574, 0.3678], ["N", 0.7429, 0.4262, 0.3709], ["O", 0.2416, 0.6957, 0.6923], ["O", 0.6581, 0.0358, 0.8574], ["O", 0.0384, 0.6209, 0.5163], ["Hf", 0.5361, 0.0913, 0.4688], ["O", 0.1994, 0.0861, 0.8258], ["Hf", 0.1956, 0.5681, 0.6131], ["N", 0.3744, 0.877, 0.3241], ["N", 0.5384, 0.4747, 0.8702], ["O", 0.3144, 0.7185, 0.2322], ["O", 0.4134, 0.3293, 0.3413], ["O", 0.6428, 0.5414, 0.4354], ["Hf", 0.1902, 0.2694, 0.424], ["Si", 0.9878, 0.5951, 0.8574], ["Hf", 0.3203, 0.2224, 0.6567], ["N", 0.7323, 0.4909, 0.6378], ["Si", 0.1073, 0.7539, 0.5547], ["Si", 0.987, 0.4567, 0.5193], ["O", 0.6081, 0.3034, 0.4797], ["O", 0.9956, 0.6707, 0.4087], ["Hf", 0.8314, 0.2975, 0.7847], ["Hf", 0.3952, 0.7898, 0.758], ["N", 0.2632, 0.643, 0.4269], ["O", 0.8506, 0.5473, 0.8935], ["Hf", 0.549, 0.6215, 0.8181], ["N", 0.9207, 0.4023, 0.4576], ["O", 0.6602, 0.2173, 0.6136], ["O", 0.3579, 0.1015, 0.4913], ["N", 0.2915, 0.9193, 0.7444], ["Si", 0.8182, 0.9284, 0.5866], ["N", 0.9876, 0.1972, 0.4413], ["O", 0.7476, 0.9544, 0.7315], ["Hf", 0.2293, 0.8007, 0.3895], ["O", 0.2192, 0.439, 0.6697], ["Hf", 0.8865, 0.7364, 0.781], ["N", 0.1124, 0.1871, 0.7172], ["Hf", 0.8314, 0.6974, 0.6373], ["O", 0.1063, 0.8312, 0.3277], ["Hf", 0.0001, 0.9139, 0.3655], ["Hf", 0.5417, 0.3507, 0.4014], ["N", 0.6545, 0.2538, 0.8266], ["Si", 0.0837, 0.314, 0.6983], ["N", 0.1483, 0.6269, 0.3311], ["O", 0.1816, 0.946, 0.4166], ["Hf", 0.0763, 0.1524, 0.8051], ["Hf", 0.6667, 0.4089, 0.5603], ["O", 0.9725, 0.2942, 0.2503], ["O", 0.6701, 0.7111, 0.6838], ["N", 0.1505, 0.1246, 0.4863], ["Si", 0.4108, 0.7377, 0.4612], ["O", 0.9825, 0.9338, 0.7509], ["O", 0.4066, 0.9994, 0.8527], ["O", 0.2523, 0.2827, 0.5935], ["O", 0.1094, 0.4502, 0.549], ["O", 0.8558, 0.3893, 0.5606], ["O", 0.5427, 0.0311, 0.7621], ["O", 0.4663, 0.4256, 0.6801], ["O", 0.6435, 0.2067, 0.297], ["Si", 0.2793, 0.2212, 0.3084], ["O", 0.0558, 0.3991, 0.7484], ["O", 0.8926, 0.1616, 0.796], ["O", 0.9285, 0.0158, 0.8594], ["O", 0.525, 0.4762, 0.5354], ["Hf", 0.2212, 0.5148, 0.8308], ["N", 0.3961, 0.6139, 0.8801], ["Si", 0.8729, 0.2492, 0.427], ["O", 0.8563, 0.7413, 0.3352], ["O", 0.4276, 0.8891, 0.4395], ["O", 0.0202, 0.7576, 0.6071], ["Hf", 0.6248, 0.4034, 0.7098], ["H", 0.0199, 0.2934, 0.2179], ["H", 0.8319, 0.9634, 0.3057], ["H", 0.9229, 0.419, 0.2599], ["H", 0.2906, 0.6331, 0.2155], ["H", 0.4794, 0.4367, 0.9035], ["H", 0.9402, 0.9469, 0.8769], ["H", 0.4199, 0.7099, 0.89], ["H", 0.3907, 0.5661, 0.9155]]}, "structure_after_r2scan": {"lattice_angstrom": [[11.424, 0.0, 0.0], [-5.712, 9.894, 0.0], [0.0, 0.0, 24.718]], "sites_fractional": [["W", 0.2172, 0.7087, 0.0639], ["Se", 0.883, 0.3745, 0.9959], ["Se", 0.8827, 0.3737, 0.1313], ["W", 0.3836, 0.0418, 0.0626], ["Se", 0.0501, 0.7074, 0.9964], ["Se", 0.0506, 0.7078, 0.1318], ["W", 0.216, 0.2069, 0.0637], ["Se", 0.8829, 0.8728, 0.9966], ["Se", 0.8848, 0.8751, 0.1319], ["W", 0.3845, 0.5409, 0.0645], ["Se", 0.0491, 0.2064, 0.9956], ["Se", 0.0498, 0.2064, 0.1311], ["W", 0.5505, 0.8754, 0.064], ["Se", 0.2168, 0.5404, 0.9972], ["Se", 0.2148, 0.5385, 0.1302], ["W", 0.55, 0.3743, 0.0645], ["Se", 0.2155, 0.0405, 0.9955], ["Se", 0.2178, 0.0412, 0.1311], ["W", 0.7173, 0.7077, 0.0651], ["Se", 0.3832, 0.374, 0.9971], ["Se", 0.3825, 0.373, 0.132], ["W", 0.8831, 0.0404, 0.0638], ["Se", 0.5527, 0.7087, 0.9975], ["Se", 0.55, 0.7087, 0.1322], ["W", 0.7169, 0.2078, 0.0636], ["Se", 0.3837, 0.8738, 0.9955], ["Se", 0.3841, 0.8777, 0.1305], ["W", 0.8835, 0.5409, 0.064], ["Se", 0.5513, 0.2097, 0.9956], ["Se", 0.5495, 0.2064, 0.1312], ["W", 0.0506, 0.8742, 0.0639], ["Se", 0.716, 0.5414, 0.9977], ["Se", 0.7172, 0.5404, 0.1324], ["W", 0.0481, 0.372, 0.0634], ["Se", 0.717, 0.0411, 0.996], ["Se", 0.7171, 0.0417, 0.1315], ["O", 0.1381, 0.1255, 0.3569], ["N", 0.6723, 0.914, 0.6162], ["Si", 0.766, 0.3177, 0.3299], ["O", 0.7762, 0.7672, 0.5771], ["Hf", 0.4494, 0.0707, 0.3168], ["O", 0.2086, 0.6706, 0.7937], ["O", 0.1703, 0.3233, 0.8403], ["O", 0.1319, 0.8745, 0.5164], ["O", 0.4799, 0.138, 0.3919], ["Hf", 0.682, 0.4399, 0.8456], ["O", 0.9066, 0.0059, 0.3175], ["N", 0.4399, 0.2186, 0.5912], ["O", 0.4249, 0.763, 0.5245], ["Hf", 0.0059, 0.2189, 0.32], ["Si", 0.4316, 0.0477, 0.7167], ["O", 0.7833, 0.5565, 0.5216], ["Hf", 0.825, 0.5188, 0.4484], ["N", 0.4215, 0.9843, 0.6507], ["O", 0.3536, 0.6163, 0.3241], ["Hf", 0.9423, 0.6284, 0.3299], ["Hf", 0.4653, 0.8409, 0.596], ["Si", 0.9663, 0.0562, 0.4793], ["O", 0.749, 0.7766, 0.8219], ["O", 0.8629, 0.4402, 0.283], ["N", 0.9119, 0.4835, 0.8013], ["O", 0.009, 0.5073, 0.6567], ["N", 0.2322, 0.7585, 0.591], ["Si", 0.0359, 0.0161, 0.6916], ["Si", 0.3009, 0.7157, 0.2972], ["Si", 0.6657, 0.8562, 0.6799], ["Hf", 0.7507, 0.9575, 0.8101], ["N", 0.1693, 0.0119, 0.6638], ["O", 0.3896, 0.6342, 0.6144], ["N", 0.6876, 0.5427, 0.7752], ["Si", 0.1964, 0.0031, 0.4766], ["O", 0.3163, 0.1123, 0.2841], ["Hf", 0.2194, 0.9182, 0.8196], ["Si", 0.496, 0.1092, 0.6023], ["N", 0.4573, 0.2033, 0.7128], ["O", 0.7643, 0.3196, 0.7159], ["O", 0.1807, 0.2574, 0.273], ["O", 0.5435, 0.8129, 0.8107], ["O", 0.4993, 0.6587, 0.457], ["Hf", 0.4271, 0.5703, 0.6864], ["N", 0.0277, 0.7484, 0.8333], ["N", 0.3805, 0.578, 0.7661], ["Si", 0.5146, 0.5298, 0.4752], ["O", 0.9272, 0.9272, 0.437], ["Hf", 0.1934, 0.8459, 0.6621], ["O", 0.5025, 0.0215, 0.5498], ["N", 0.8879, 0.0325, 0.5369], ["O", 0.0913, 0.547, 0.8815], ["N", 0.8628, 0.2584, 0.3575], ["O", 0.158, 0.3856, 0.3676], ["O", 0.9739, 0.7038, 0.7114], ["Hf", 0.8416, 0.3266, 0.6408], ["O", 0.4997, 0.7935, 0.6915], ["N", 0.3779, 0.3786, 0.4553], ["Si", 0.5546, 0.0817, 0.8255], ["O", 0.9516, 0.246, 0.6606], ["O", 0.9079, 0.9421, 0.648], ["Hf", 0.0503, 0.5774, 0.7352], ["O", 0.7144, 0.1302, 0.4485], ["Hf", 0.3396, 0.2658, 0.5327], ["Si", 0.2231, 0.5498, 0.3668], ["N", 0.7316, 0.4182, 0.3718], ["O", 0.2327, 0.6871, 0.6927], ["O", 0.6755, 0.0614, 0.8492], ["O", 0.0304, 0.6152, 0.5158], ["Hf", 0.5312, 0.0831, 0.4685], ["O", 0.1958, 0.0716, 0.8243], ["Hf", 0.19, 0.5633, 0.615], ["N", 0.3655, 0.8707, 0.3255], ["N", 0.531, 0.4717, 0.8688], ["O", 0.3113, 0.7188, 0.232], ["O", 0.3805, 0.3107, 0.3514], ["O", 0.6365, 0.5353, 0.4371], ["Hf", 0.1943, 0.2641, 0.4203], ["Si", 0.981, 0.5856, 0.8578], ["Hf", 0.3143, 0.2176, 0.6582], ["N", 0.7241, 0.4863, 0.6398], ["Si", 0.1016, 0.7484, 0.5542], ["Si", 0.9803, 0.451, 0.5203], ["O", 0.6026, 0.2976, 0.4797], ["O", 0.9866, 0.6621, 0.4088], ["Hf", 0.8199, 0.2818, 0.7873], ["Hf", 0.3938, 0.7855, 0.759], ["N", 0.2569, 0.6357, 0.426], ["O", 0.8446, 0.54, 0.8939], ["Hf", 0.5467, 0.623, 0.8181], ["N", 0.9129, 0.3942, 0.4589], ["O", 0.6537, 0.2136, 0.6135], ["O", 0.3556, 0.1, 0.4899], ["N", 0.2867, 0.9126, 0.7438], ["Si", 0.8157, 0.9269, 0.5859], ["N", 0.9856, 0.1907, 0.4375], ["O", 0.7421, 0.9511, 0.7302], ["Hf", 0.2177, 0.7917, 0.3899], ["O", 0.2181, 0.435, 0.6704], ["Hf", 0.882, 0.7352, 0.7806], ["N", 0.1157, 0.1845, 0.7168], ["Hf", 0.8251, 0.6932, 0.6367], ["O", 0.0964, 0.8228, 0.3282], ["Hf", 0.9881, 0.9037, 0.3654], ["Hf", 0.5326, 0.3416, 0.4052], ["N", 0.6355, 0.2527, 0.8209], ["Si", 0.0835, 0.3102, 0.6994], ["N", 0.1409, 0.6203, 0.3305], ["O", 0.1773, 0.9412, 0.4159], ["Hf", 0.0802, 0.1489, 0.8052], ["Hf", 0.6606, 0.4006, 0.5627], ["O", 0.9649, 0.2872, 0.2534], ["O", 0.6651, 0.7085, 0.6835], ["N", 0.1467, 0.1201, 0.4845], ["Si", 0.4024, 0.7307, 0.4612], ["O", 0.974, 0.9307, 0.7498], ["O", 0.4054, 0.9837, 0.8507], ["O", 0.2438, 0.275, 0.5945], ["O", 0.1031, 0.4467, 0.5507], ["O", 0.8513, 0.386, 0.5628], ["O", 0.5386, 0.0274, 0.7591], ["O", 0.4614, 0.4196, 0.6833], ["O", 0.6373, 0.2001, 0.2962], ["Si", 0.2632, 0.2078, 0.3091], ["O", 0.0592, 0.3966, 0.7492], ["O", 0.9001, 0.1578, 0.7916], ["O", 0.9291, 0.0151, 0.8592], ["O", 0.5199, 0.4717, 0.5374], ["Hf", 0.2153, 0.5107, 0.8316], ["N", 0.3935, 0.6116, 0.8798], ["Si", 0.8682, 0.2422, 0.4276], ["O", 0.8459, 0.731, 0.3341], ["O", 0.4208, 0.8828, 0.4402], ["O", 0.0127, 0.7518, 0.6062], ["Hf", 0.6203, 0.3956, 0.7118], ["H", 0.0218, 0.2938, 0.2232], ["H", 0.8151, 0.9475, 0.3054], ["H", 0.9166, 0.4092, 0.2622], ["H", 0.2914, 0.6337, 0.2159], ["H", 0.4643, 0.4281, 0.8997], ["H", 0.9371, 0.946, 0.8784], ["H", 0.4164, 0.7069, 0.8907], ["H", 0.3883, 0.5615, 0.9144]]}, "definitions": "The barrier for holes is the channel's valence edge less the insulator's, and that for electrons is the insulator's conduction edge less the channel's. By our own rule, the glass's valence edge passes over one filled level for every 20 anions, which in oxides usually puts it 0.2 to 0.7 eV under the highest, and with nitrogen can put it further. Its conduction edge passes over up to as many empty levels that are spread over fewer than ten atoms.", "run_times": ["r²SCAN and HSE06 on the channel in our DFT code, 2 runs (3 to 12 atoms): 24 to 45 s each on 16 vCPUs (AMD EPYC, Intel Xeon).", "melt, quench and vibrations of the glass with PET-MAD, 6 runs (110 atoms): 1,594 to 2,235 s each on 4 vCPUs (AMD EPYC).", "r²SCAN relaxation of the glass in our DFT code, 6 runs (110 atoms): 132 to 493 s each on 16 vCPUs (AMD EPYC, Intel Xeon).", "levels of the glass in our DFT code, once with HSE06 and twice with dielectric-dependent PBE0, 6 runs (110 atoms): 408 to 631 s each on 16 vCPUs (AMD EPYC, Intel Xeon).", "melt and quench of the film with PET-MAD, 16 runs (143 atoms): 850 to 3,036 s each on 4 vCPUs (AMD EPYC, Intel Xeon).", "relaxation of the sheet on the film with PET-MAD and D3, 16 runs (179 atoms): 401 to 699 s each on 4 vCPUs (AMD EPYC).", "r²SCAN+rVV10 relaxation of the stack in our DFT code, 16 runs (179 atoms): 106 to 358 s each on 16 vCPUs (AMD EPYC, Intel Xeon)."]}